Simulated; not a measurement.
{"formula": "Ce6Ru2Hg", "space_group": "C2/m", "property": "orbital make-up of the electronic states", "method": {"name": "r²SCAN, with Löwdin's projections of the states", "program": "our DFT code", "known_error": "In our tests on 61 crystals, our DFT code and VASP agreed within 0.05 eV on a centre and 1 point on a share nine times in ten, but another choice of orbitals often changes a share by 10 to 60% of itself, and typically moves a centre by 0.1 eV, or by 0.3 for an early metal's d and 0.7 for a metal's p."}, "notes": ["Our DFT code projects the states on free atoms' orbitals, made orthogonal by Löwdin's method, and our own script averages over energy, so counts and shares are approximate.", "A shell's centre is the mean energy of the middle 80% of its filled states, over all its element's atoms, and its marks are the means around their 10% and 90% points. Its count includes its share of the bonds, so a formally empty shell has one too.", "Energies are from the Fermi level, and states are counted down to −12 eV, or −17 for Ce 5d and Hg 5d. A shell may have gaps between its marks, so its centre is a mean and needn't be a level. Weight in a distant band can pull a mark far out, and the centre too.", "Densities of states are of both spins, and are converged to about 5%, except beside narrow peaks and in dips. Those at the Fermi level are averaged over about 0.1 eV, so beside a steep edge they take in its tail.", "The rest of the states lies in shells that aren't named, such as most elements' outer s, or in no orbital, as between the atoms. Most metals' empty p shells aren't projected on, so their neighbours' counts and shares take in part of that weight.", "The d shell of Ce is wide enough to take in part of the neighbours' states, so its weight in the filled states and at the Fermi level can be too high.", "These states are calculated without spin–orbit coupling, which would split Ce 4f and Hg 5d.", "The remaining notes are on the crystal's structure and ground state.", "r²SCAN leaves the 4f electron of trivalent Ce at the Fermi level, which can make an insulator a metal. A partly filled 4f shell has several states in r²SCAN, and a calculation can end in one that is up to 0.1 eV per atom above the lowest.", "r²SCAN can give a metal moments that are too large, or that the real one lacks, and can choose the wrong order."], "caution": "The crystal's structure or ground state is in some doubt; see the notes after the results.", "values": {"filled_shells": {"Ce 5d": {"electrons_per_atom": 2.5, "centre_eV": -1.75, "lower_mark_eV": -3.8, "upper_mark_eV": -0.4}, "Ce 4f": {"electrons_per_atom": 1.1, "centre_eV": -0.72, "lower_mark_eV": -2.7, "upper_mark_eV": -0.1}, "Ru 4d": {"electrons_per_atom": 7.1, "centre_eV": -2.68, "lower_mark_eV": -3.5, "upper_mark_eV": -1.5}, "Hg 5d": {"electrons_per_atom": 9.8, "centre_eV": -7.54, "lower_mark_eV": -7.6, "upper_mark_eV": -7.5}}, "states_at_the_fermi_level_per_eV_per_atom": 1.58, "mean_states_per_eV_per_atom_in_ranges_from_the_fermi_level": {"−1.5 to 0 eV": 1.15, "−0.3 to 0 eV": 1.48, "0 to 0.3 eV": 2.21, "0 to 1.5 eV": 5.38}, "shares_at_the_fermi_level_percent": {"Ce 4f": 65, "Ce 5d": 24, "Ru 4d": 3, "the rest": 8}, "states_at_the_fermi_level_per_eV_per_atom_of_its_element": {"Ce 5d": 0.57, "Ce 4f": 1.55, "Ru 4d": 0.19, "Hg 5d": 0.028}}, "structure": {"cell": {"a": 10.422, "b": 4.961, "c": 8.693, "beta": 96.5}, "sites": [["Ce", "4i", 0.0543, 0, 0.3667], ["Ce", "4i", 0.2994, 0, 0.8877], ["Ce", "4i", 0.3995, 0, 0.3248], ["Ru", "4i", 0.2673, 0, 0.6253], ["Hg", "2a", 0, 0, 0]], "relaxed_in": "r²SCAN", "starting_structure": "a calculated one from the Alexandria database"}, "ground_state": {"method": "r²SCAN", "program": "our DFT code", "energy_above_hull_meV_per_atom": 0, "magnetic_order": "antiferromagnetic", "kind_of_order_is_decided_in_this_method": false}, "notes_on_the_results": {"notes": ["Within 1.5 eV of the Fermi level the density of states, per eV and atom and averaged over about 0.1 eV, is highest (7.87) at +0.80 eV. Within 1.5 eV of the Fermi level it is lowest (0.71) at −1.40 eV.", "The remaining notes are on the crystal's structure and ground state.", "The magnetic order is undecided, since the lowest states are too close to rank with confidence."]}, "run_times": {"this_property": ["Our DFT code, r²SCAN single point with density of states (18 atoms, 256 k-points, 1,372-point k-mesh for the density of states, spin-polarised): 9.2 min on 16 vCPUs (Intel Xeon)."]}}